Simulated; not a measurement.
{"formula": "Sr3CoTaO7", "space_group": "Fmm2", "property": "magnetic ordering temperature, exchange couplings and magnons", "method": {"name": "r²SCAN linear response, with a classical Monte Carlo", "program": "The DFT code and UppASD 6.0.2", "known_error": "On insulators it came within a fifth of the measured ordering temperature for 10 of 16 in our first test, but within a quarter for only 3 of 11 in a second, where it gave 0.5 to 5 times the measured one."}, "notes": ["These values belong to the calculated collinear order, which may well not be the real one, and another order would have others.", "The spins are turned slightly, with all the electrons free to relax, and the energy is mapped on E = −Σ J e·e over pairs of unit vectors, so a positive J favours parallel spins.", "The response is on a k-mesh of 49 points, with 492 empty bands and a smearing of 0.05 eV.", "The response leaves out the U with which the crystal was relaxed.", "The Curie–Weiss temperature is much rougher than an ordering temperature, and can have the wrong sign where couplings compete.", "A coupling's neighbours are the number of such pairs that an atom of its first site has, on average.", "With the same couplings, quantum spins S would have mean-field and Curie–Weiss temperatures (S + 1)/S times as large as these classical ones.", "An element's sites are numbered as they come in the structure.", "The values leave out spin–orbit coupling.", "The remaining notes are on the crystal's structure and ground state.", "In our tests on oxides, the gap in r²SCAN with a U missed measured ones by 0.5 eV on average, and was about as often too wide as too narrow.", "r²SCAN+U can choose the wrong magnetic order, or give one to a crystal that really has none.", "With a U, an order of the d orbitals can distort a crystal far more than it really does."], "caution": "Some of these results are doubtful; see the notes after them.", "structure": {"cell": {"a": 5.523, "b": 5.582, "c": 21.136}, "sites": [["Sr", "4a", 0, 0, 0], ["Sr", "4a", 0, 0, 0.1634], ["Sr", "4a", 0, 0, 0.3737], ["Co", "4a", 0, 0, 0.5776], ["Ta", "4a", 0, 0, 0.7785], ["O", "4a", 0, 0, 0.4838], ["O", "4a", 0, 0, 0.6886], ["O", "4a", 0, 0, 0.8755], ["O", "8b", 0.25, 0.25, 0.0853], ["O", "8b", 0.25, 0.25, 0.2831]], "relaxed_in": "r²SCAN+U (U = 2.3 eV on Co)", "starting_structure": "a calculated one from the Materials Project"}, "values": {"neel_temperature_K": 298, "mean_field_temperature_K": 619, "curie_weiss_temperature_K": -509, "model_keeps_the_order": true, "magnon_bandwidth_meV": 96, "fastest_magnon_speed_km_per_s": 42, "mean_spins_with_what_they_induce_μB": {"Co": 3.63}, "chief_couplings": [{"pair": "Co–Co", "distance_Å": 3.93, "neighbours": 4, "spins": "opposed", "J_meV": -35.7}, {"pair": "Co–Co", "distance_Å": 5.58, "neighbours": 2, "spins": "parallel", "J_meV": 3.7}, {"pair": "Co–Co", "distance_Å": 7.85, "neighbours": 4, "spins": "parallel", "J_meV": 1.8}]}, "ground_state": {"method": "r²SCAN+U", "program": "dft", "energy_above_hull_meV_per_atom": 40, "magnetic_order": "antiferromagnetic", "kind_of_order_is_decided_in_this_method": false}, "notes_on_the_results": {"notes": ["In this calculation it is an insulator, with a gap of 0.50 eV. That is judged on a k-mesh, between whose points so narrow a gap may close. The moment on O1 (0.16 μB) counts as induced, and not as a spin.", "All of one atom's couplings add up to: Co +160 meV. In such a sum each counts as positive where it favours this order. The model fades them out between 7 and 14 Å, and each sum is of the faded ones, though the chief couplings are given whole. In the model, parallel spins lie 146 meV per spin above this order, with the structure held.", "This order isn't quite stable in the model, but cooling it in UppASD finds nothing that is lower by a thousandth of its energy.", "In one direction its order has next to no stiffness, since its layers or chains are hardly coupled or since couplings cancel, and a lone layer or chain of such spins never quite orders. So the Monte Carlo's figure is only an estimate: the temperature at which the order spreads across the finite sample that was simulated, or across one of its layers. Whether and where the real crystal orders would depend on its anisotropy and on quantum fluctuations, which are left out.", "The magnons are from linear spin-wave theory without anisotropy. The long waves' speed in the slowest direction couldn't be settled.", "The remaining notes are on the crystal's structure and ground state.", "The crystal's structure is within 0.1 Å of space group I4mm.", "The crystal's relaxation began in space group P4mm with 24 atoms in the primitive cell, and didn't keep that symmetry.", "Another structure of this formula, one from the Materials Project in space group Aea2, lies 14 meV per atom below the crystal."]}, "run_times": {"this_property": ["r²SCAN single point (48 atoms, 25 k-points, spin-polarised, light settings): 31 s on 16 vCPUs (AMD EPYC).", "r²SCAN single point with exchange couplings (48 atoms, 49 k-points, spin-polarised): 15 min on 32 vCPUs (AMD EPYC).", "UppASD, classical Heisenberg Monte Carlo temperature scan with the model's ground state and spin waves (4 spins and 136 couplings per cell, supercells of some thousands of spins): 69 s on 16 vCPUs (AMD EPYC).", "Together these used 8.5 vCPU-hours."]}}